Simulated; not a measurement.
{"formula": "Y4Al5Si2", "space_group": "P2/m", "property": "orbital make-up of the electronic states", "method": {"name": "r²SCAN, with Löwdin's projections of the states", "program": "our DFT code", "known_error": "In our tests on 61 crystals, our DFT code and VASP agreed within 0.05 eV on a centre and 1 point on a share nine times in ten, but another choice of orbitals often changes a share by 10 to 60% of itself, and typically moves a centre by 0.1 eV, or by 0.3 for an early metal's d and 0.7 for a metal's p."}, "notes": ["Our DFT code projects the states on free atoms' orbitals, made orthogonal by Löwdin's method, and our own script averages over energy, so counts and shares are approximate.", "A shell's centre is the mean energy of the middle 80% of its filled states, over all its element's atoms, and its marks are the means around their 10% and 90% points. Its count includes its share of the bonds, so a formally empty shell has one too.", "Energies are from the Fermi level, and states are counted down to −17 eV. A shell may have gaps between its marks, so its centre is a mean and needn't be a level. Weight in a distant band can pull a mark far out, and the centre too.", "Densities of states are of both spins, and are converged to about 5%, except beside narrow peaks and in dips. Those at the Fermi level are averaged over about 0.1 eV, so beside a steep edge they take in its tail.", "The rest of the states lies in shells that aren't named, such as most elements' outer s, or in no orbital, as between the atoms. Most metals' empty p shells aren't projected on, so their neighbours' counts and shares take in part of that weight.", "The d shell of Y is wide enough to take in part of the neighbours' states, so its weight in the filled states and at the Fermi level can be too high."], "values": {"filled_shells": {"Y 4d": {"electrons_per_atom": 2.2, "centre_eV": -1.89, "lower_mark_eV": -5.9, "upper_mark_eV": -0.3}, "Al 3p": {"electrons_per_atom": 2.2, "centre_eV": -2.54, "lower_mark_eV": -6.4, "upper_mark_eV": -0.6}, "Si 3p": {"electrons_per_atom": 3.0, "centre_eV": -3.4, "lower_mark_eV": -6.7, "upper_mark_eV": -1.3}}, "states_at_the_fermi_level_per_eV_per_atom": 0.46, "mean_states_per_eV_per_atom_in_ranges_from_the_fermi_level": {"−1.5 to 0 eV": 0.61, "−0.3 to 0 eV": 0.52, "0 to 0.3 eV": 0.38, "0 to 1.5 eV": 0.36}, "shares_at_the_fermi_level_percent": {"Y 4d": 53, "Al 3p": 30, "Si 3p": 7, "the rest": 10}, "states_at_the_fermi_level_per_eV_per_atom_of_its_element": {"Y 4d": 0.68, "Al 3p": 0.3, "Si 3p": 0.17}}, "structure": {"cell": {"a": 6.833, "b": 4.34, "c": 8.019, "beta": 93.26}, "sites": [["Y", "2m", 0.259, 0, 0.5942], ["Y", "2m", 0.2858, 0, 0.1358], ["Al", "1b", 0, 0.5, 0], ["Al", "2n", 0.0491, 0.5, 0.3365], ["Al", "2n", 0.3607, 0.5, 0.8711], ["Si", "2n", 0.4196, 0.5, 0.3678]], "relaxed_in": "r²SCAN", "starting_structure": "a calculated one from the Alexandria database"}, "ground_state": {"method": "r²SCAN", "program": "our DFT code", "energy_above_hull_meV_per_atom": 105, "magnetic_order": "none"}, "notes_on_the_results": {"notes": ["Within 1.5 eV of the Fermi level the density of states, per eV and atom and averaged over about 0.1 eV, is highest (0.84) at −0.85 eV. It stays above half of that from −2.98 to +0.03 eV, which reaches beyond those 1.5 eV. Within 1.5 eV of the Fermi level it is lowest (0.26) at +0.70 eV."]}, "run_times": {"this_property": ["Our DFT code, r²SCAN single point with density of states (11 atoms, 200 k-points, 1,200-point k-mesh for the density of states): 40 s on 16 vCPUs (Intel Xeon)."]}}